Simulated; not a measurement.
{"material": "amorphous Hf₇₆Al₁₂Zr₁₂ oxide", "nominal_atomic_percent": {"Al": 4.08, "Hf": 25.85, "O": 65.99, "Zr": 4.08}, "how_its_cells_were_made": "The learned potential PET-MAD-S 1.6 cooled 6 melts of about 99 atoms (starting temperature 4000 to 4500 K) at 87 to 99 K/ps, with its pressure corrected to DFT's, to 45% of their starting temperature, and then to 300 K in a few ps. VASP, in r²SCAN+rVV10 without spin, then relaxed each glass's atoms and volume at 0 K. Springs kept the hot anions from pairing. So fast a quench leaves more disorder than a real glass has, and the composition may really crystallise or unmix.", "cell": "Number 4 of 6. One cell's values scatter about the glass's.", "atoms_in_the_cell": {"Al": 4, "Hf": 26, "O": 66, "Zr": 4}, "structure": {"method": "A learned potential's quench, last relaxed in r²SCAN+rVV10 by our DFT code.", "cubic_cell_side_angstrom": 10.631, "positions_angstrom": {"Al": [[8.75, 4.26, 5.23], [3.99, 1.17, 9.06], [2.49, 7.31, 10.5], [0.14, 8.94, 10.54]], "Hf": [[0.25, 3.27, 3.35], [1.12, 0.26, 5.25], [7.94, 5.9, 2.69], [6.9, 2.2, 6.43], [3.23, 4.12, 2.46], [4.34, 8.36, 5.3], [3.55, 4.55, 9.94], [7.08, 9.31, 4.05], [2.32, 8.86, 2.53], [10.19, 3.13, 7.43], [0.05, 6.12, 8.28], [9.84, 7.63, 4.53], [2.26, 1.29, 1.08], [7.37, 4.44, 9.83], [7.93, 8.29, 10.31], [10.03, 2.84, 0.06], [5.38, 7.39, 8.52], [8.96, 9.49, 7.29], [2.97, 2.34, 6.75], [10.55, 5.92, 0.87], [4.65, 1.28, 4.01], [9.95, 10.46, 2.41], [1.81, 5.52, 5.65], [7.63, 1.1, 9.35], [7.63, 6.45, 6.79], [5.08, 4.98, 5.16]], "O": [[3.7, 6.43, 5.32], [0.96, 1.9, 6.61], [2.03, 2.43, 2.73], [3.82, 7.88, 3.33], [5.91, 9.06, 2.28], [2.54, 9.33, 5.48], [8.81, 9.43, 5.21], [1.09, 1.99, 10.31], [5.25, 10.11, 4.68], [7.09, 3.01, 8.35], [0.38, 9.89, 6.89], [8.49, 6.04, 4.87], [3.02, 0.42, 7.8], [9.52, 7.49, 6.86], [6.92, 4.26, 5.72], [1.56, 7.04, 7.29], [9.1, 5.0, 7.15], [7.3, 8.4, 7.96], [3.38, 4.13, 6.0], [3.57, 5.73, 1.24], [3.56, 0.38, 10.55], [1.02, 7.05, 4.71], [1.53, 5.77, 10.02], [3.79, 6.6, 9.41], [4.61, 3.46, 3.71], [3.34, 3.12, 0.7], [8.59, 4.95, 0.9], [5.78, 8.38, 10.27], [9.85, 7.18, 9.95], [1.19, 7.61, 1.19], [7.38, 6.27, 9.0], [5.64, 5.97, 7.09], [6.72, 1.78, 4.36], [9.68, 1.81, 1.81], [2.82, 1.3, 4.98], [5.86, 5.83, 3.26], [5.64, 0.82, 9.37], [5.66, 1.29, 2.03], [9.45, 9.6, 9.26], [6.37, 7.83, 5.37], [7.36, 10.28, 0.12], [0.46, 4.07, 1.43], [0.97, 10.26, 1.12], [1.11, 4.53, 7.45], [9.53, 1.88, 8.9], [1.6, 8.63, 9.51], [3.26, 0.02, 2.6], [5.5, 4.6, 10.25], [8.04, 0.12, 2.89], [10.6, 4.22, 5.13], [4.19, 8.51, 7.39], [9.91, 4.43, 9.43], [3.61, 2.89, 8.67], [9.39, 8.98, 1.1], [7.68, 0.5, 7.34], [1.85, 4.75, 3.68], [7.79, 2.53, 0.26], [3.57, 8.45, 0.87], [9.96, 6.33, 2.73], [8.17, 7.9, 3.25], [8.56, 3.77, 3.4], [0.49, 9.36, 3.66], [7.11, 6.93, 1.12], [8.86, 2.62, 6.03], [4.93, 1.96, 6.16], [10.61, 1.28, 3.99]], "Zr": [[5.33, 10.25, 0.71], [5.12, 7.22, 1.73], [7.56, 2.02, 2.51], [2.16, 9.05, 7.58]]}}, "density": {"method": "The volume that VASP's r²SCAN+rVV10 gave after the learned potential's quench.", "known_error": "It was 4% from the measured density (root mean square) in 45 oxide glasses and dense films.", "g_per_cm3": 8.53}, "thermal_conductivity": {"method": "Calculated by the harmonic theory of Allen and Feldman, in r²SCAN+rVV10 without spin, by our plane-wave PAW DFT code. That relaxed the cell's atoms again at its volume, to 0.003 eV/Å, and found its force constants by perturbation theory, at 500 eV and Γ. They were interpolated to 4×4×4 wavevectors, with the long-ranged forces of the Born charges. A mode's diffusivity sums its couplings to the others by the heat flux, and we gave that sum's delta function a Gaussian's standard deviation of 1.1 meV, which is four spacings of the lower half of the modes. The modes have Bose–Einstein statistics, and the structure is frozen at every temperature. Anharmonicity, the long free paths of sound waves, any electrons' heat and a film's interfaces are left out.", "known_error": "It usually reads low, and it failed its check on films. For about 55 bulk oxide glasses at room temperature, it gave a median 0.8 of the measured value, and 0.65 to 1.1 for eight in ten. About a quarter of those were measured as diffusivities, which we multiplied by our own heat capacities. For 19 oxide and nitride films the median was 0.8 too, but that range was 0.5 to 1.6, and it predicted the changes between one laboratory's films no better than assuming none. In–Zn and In–Ga–Zn oxides read 0.45 to 0.75, and no oxide of Hf or Zr could be checked. Other temperatures are nearly unchecked, and the cold values can be much lower still, as Si₃N₄'s was at 100 K.", "at_300_k_w_per_m_k": 0.878, "along_x_y_and_z_at_300_k_w_per_m_k": [0.926, 0.853, 0.856], "by_temperature_w_per_m_k": {"100 K": 0.413, "150 K": 0.585, "200 K": 0.715, "250 K": 0.81, "300 K": 0.878, "400 K": 0.963, "500 K": 1.01, "600 K": 1.04}}, "dielectric_response": {"method": "Perturbation theory in r²SCAN+rVV10 by our DFT code, on a shifted 2×2×2 mesh, with the ions' part from the harmonic modes at Γ. One soft mode can dominate that part in a cell.", "known_error": "These weren't themselves checked against measurements. In 356 oxide cells both constants were a median 2% above those of a method in VASP, whose static constant erred by about 25% against measured oxides. That one was 1.6 to 1.8 times too high for five of nine films with much La or Zr, and only 0.4 to 0.6 of the four highest measured constants, those of Nb₂O₅, SrTa₂O₆, LaLuO₃ and a bismuth borate.", "electronic_dielectric_constant": 4.38, "static_dielectric_constant": 23.1, "mean_born_charges_e": {"Al": 3.07, "Hf": 5.08, "O": -2.5, "Zr": 5.2}}, "run_times": ["r²SCAN+rVV10 relaxation, perturbation theory with a field and Allen–Feldman sums in our DFT code (100 atoms): 563 s on 16 vCPUs (AMD EPYC)."]}